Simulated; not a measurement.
{"formula": "BaLaAgTeS2", "space_group": "Cmcm", "property": "band gap", "method": {"name": "HSE06, without phonons or spin–orbit coupling, but for the values that name the coupling", "program": "dft", "known_error": "In our tests on 80 compounds of Cu or Ag, HSE06 missed the measured gap by 0.35 eV on average, and was usually too narrow."}, "notes": ["The change that spin–orbit coupling makes to the gap is from HSE06 made self-consistent with it.", "Coordinates of k are in the reciprocal axes of the conventional cell."], "values": {"band_gap_eV": 1.89, "gap_type": "indirect", "valence_top_at": "Γ", "conduction_bottom_at": "zone-boundary point k = (0, 1, 0)", "least_direct_gap_eV": 1.93, "least_direct_gap_at": "zone-boundary point k = (0, 1, 0)", "band_gap_with_spin_orbit_eV": 1.82, "gap_type_with_spin_orbit": "indirect, but nearly direct", "least_direct_gap_with_spin_orbit_eV": 1.84}, "structure": {"cell": {"a": 4.296, "b": 14.664, "c": 11.53}, "sites": [["Ag", "4c", 0, 0.4837, 0.25], ["Ba", "4c", 0, 0.784, 0.25], ["La", "4a", 0, 0, 0], ["Te", "4c", 0, 0.1028, 0.25], ["S", "8f", 0, 0.3785, 0.0751]], "relaxed_in": "r²SCAN+rVV10", "starting_structure": "a calculated one from the Open Quantum Materials Database"}, "ground_state": {"method": "r²SCAN+rVV10", "program": "dft", "energy_above_hull_meV_per_atom": 91, "band_gap_eV": 1.51, "band_gap_with_spin_orbit_eV": 1.45, "magnetic_order": "none"}, "run_times": {"this_property": ["HSE06 single point with band energies (12 atoms, 24 k-points, bands at 2 k-points): 14 s on 16 vCPUs (AMD EPYC).", "HSE06 single point (12 atoms, 12 k-points): 16 s on 16 vCPUs (AMD EPYC).", "HSE06+SOC single point (12 atoms, 12 k-points): 47 s on 16 vCPUs (AMD EPYC).", "Together these used 21 vCPU-minutes."]}}